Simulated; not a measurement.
{"formula": "(NH4)2MoO4", "space_group": "C2/m", "property": "band gap", "method": {"name": "HSE06, without phonons or spin–orbit coupling, but for the values that name the coupling", "program": "dft", "known_error": "In our tests on crystals of molecules or rare-gas atoms, HSE06's gap was 2 to 4.6 eV narrower than our G₀W₀'s and 3.8 narrower than one measured band gap, though 0.3 above one edge of absorption."}, "notes": ["HSE06's band edges were sought on its k-mesh, at points where the ground state's bands lie at or near their edges, and where its own levels pointed to a narrower gap. So a place that symmetry doesn't fix is usually taken from those bands, and is only rough.", "Coordinates of k are in the reciprocal axes of the conventional cell."], "structure": {"cell": {"a": 12.609, "b": 6.515, "c": 7.641, "beta": 117.53}, "sites": [["N", "4i", 0.0214, 0, 0.2684], ["N", "4i", 0.3323, 0, 0.7616], ["H", "4i", 0.0787, 0, 0.2056], ["H", "4i", 0.0652, 0, 0.8452], ["H", "4i", 0.3599, 0, 0.9126], ["H", "4i", 0.4087, 0, 0.7441], ["H", "8j", 0.0401, 0.1273, 0.3586], ["H", "8j", 0.2211, 0.3743, 0.3049], ["Mo", "4i", 0.3337, 0, 0.2775], ["O", "4i", 0.1821, 0, 0.0947], ["O", "4i", 0.4302, 0, 0.1677], ["O", "8j", 0.1419, 0.2791, 0.5746]], "relaxed_in": "r²SCAN+rVV10", "starting_structure": "a calculated one from the Materials Project"}, "values": {"band_gap_eV": 5.97, "gap_type": "indirect", "valence_top_at": "zone-boundary point k = (1, 0, −0.5)", "conduction_bottom_at": "Γ", "least_direct_gap_eV": 6.11, "least_direct_gap_at": "near k = (0.32, 0, −0.09)", "band_gap_with_spin_orbit_eV": 5.97}, "ground_state": {"method": "r²SCAN+rVV10", "program": "dft", "energy_above_hull_meV_per_atom": 0, "band_gap_eV": 4.86, "magnetic_order": "none"}, "notes_on_the_results": {"notes": ["Spin–orbit coupling doesn't change the gap in r²SCAN on this structure, and so is taken not to change HSE06's."]}, "run_times": {"this_property": ["HSE06 single point with band energies (30 atoms, 3×3×3 k-mesh, bands at 7 k-points): 15 s on 16 vCPUs (AMD EPYC).", "r²SCAN single point (30 atoms, 36 k-points): 11 s on 4 vCPUs (AMD EPYC).", "r²SCAN single point (30 atoms, 144 k-points): 9 s on 16 vCPUs (AMD EPYC).", "r²SCAN single point with band energies, 3 runs (30 atoms, 36 k-points): from 6 s (bands at 29 k-points) to 8 s (bands at 79 k-points) on 16 vCPUs (AMD EPYC), summing to 20 s.", "r²SCAN+SOC single point with band energies (30 atoms, 36 k-points, with a search for the band edges over many further k-points): 13 s on 16 vCPUs (AMD EPYC).", "Together these used 16 vCPU-minutes.", "Of these, the runs added for a study of the band edges with spin–orbit coupling (methods run: r²SCAN, r²SCAN+SOC) used 12 vCPU-minutes.", "A calculation may also rest on runs that weren't added for it."]}}